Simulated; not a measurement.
{"fragment": "SiHCH2CHCH2", "formula": "SiC3H6", "face": "NiSi(111)", "about": "Part of a network of reactions for the thermal atomic layer deposition of NiSi on itself. The slab was cut from the crystal at rev-vdW-DF2's lattice (a = 5.156, b = 3.364, c = 5.600 Å), and is 8.2 Å thick, with its lowest 57% of atoms held and Ni and Si outermost. In rev-vdW-DF2 it had the lowest surface energy, by only 1 to 3%, of 39 endings of 9 low-index faces that aren't polar, each in its smallest cell, at chemical potentials midway between those of the film's equilibria with its two neighbouring solids. In rev-vdW-DF2's tests of this slab with Cl, CO and an adatom, a finer k-mesh than the energies' moved an energy of adsorption by up to 0.01 eV (0.8%), a wider cell (where the site was the same) by 0.009 eV (0.7%), and more held layers by 0.03 eV (2.3%), where the percentages are of those energies' mean size.", "method": "Plane-wave PAW DFT. rev-vdW-DF2 made the structures and vibrations, from starts that learned potentials proposed, and r²SCAN+rVV10, optB88-vdW and RPBE are single points on those structures. optB88-vdW is close kin to rev-vdW-DF2, so their agreement shows little, and RPBE has no dispersion, so it binds large fragments too weakly. A star marks what is adsorbed. Each fragment is alone in its cell on a clean face, where a film that grows is crowded and rough. Energies are electronic, with no zero-point energy unless they say so. The slab is Ni42Si48, with its lowest 51 atoms held, in a cell of 1.16 nm² by 25 Å, with a dipole correction. Its k-mesh is 2×2 shifted for structures and 3×3 shifted for energies, which are extrapolated from a Gaussian smearing of 0.2 eV. Each energy had a search for lower electronic states. rev-vdW-DF2's also tested for a magnet, and the other methods have spin only where it found one. Free molecules and solids were relaxed in rev-vdW-DF2 too, in cells and meshes of their own, and each method has one cutoff for them and the slab. Atoms count as bonded within 1.22 times the sum of their covalent radii plus 0.1 Å, and hollows of different stacking aren't told apart. Wavenumbers are with the slab held still, so by the reduced mass the stretch of a bond to one of its atoms is too low, by up to about half where that atom is much the lighter.", "search": "The learned potential PET-MAD relaxed 112 starts, which were made by docking it at random sites. It then tried 64 changes to the lowest. Another learned potential relaxed 144 more starts. DFT relaxed 5 of the proposed structures.", "known_errors": ["Against 9 binding energies of H, O and small molecules on Ru, Rh and Ir, derived from measurements, the mean absolute error was 0.33 eV (29% of the mean size) in rev-vdW-DF2, 0.49 (43%) in r²SCAN+rVV10, 0.33 (29%) in optB88-vdW and 0.29 (25%) in RPBE. In rev-vdW-DF2, all of them were too strong. RPBE's error is mostly that of NH₃ and two alkanes, which it binds too weakly or not at all. In rev-vdW-DF2, 7 differences between them of over 0.2 eV (0.61 on average) were 25% off, and 100% had the right sign. So rev-vdW-DF2 missed our pass mark (0.2 eV and 25%, with differences under 50% off and 85% right in sign). Trends between faces are barely tested. No measured case had a halogen, a precursor or a large ligand, or was on Mo or a compound.", "A random 75 early fragments were searched again, about three times as hard and from another seed. In rev-vdW-DF2 that found a state over 0.1 eV lower (3% of a mean formation energy) in 6 of them, by at most 0.8 eV. The larger ones among them had had about 50 to 65 starts on PET-MAD, where later ones have 112."], "first_starts_that_became_something_else_on_PET-MAD": {"cyclo[CH(CH2)CH2SiH]*": 8, "SiCH2CHCH2* + H*": 4, "CH2CHCH2* + SiH*": 3, "[CH2]1[CH]2[CH2][SiH]12*": 2}, "formation_energy_eV": {"reaction": "3 CH4(g) + SiH4(g) → SiHCH2CHCH2* + 5 H2(g)", "rev-vdW-DF2": 0.96, "r²SCAN+rVV10": 1.02, "optB88-vdW": 1.07, "RPBE": 2.26, "range": "1.30 eV, 98% of their mean size (0.11 eV without RPBE)", "signs": "agree"}, "in_rev-vdW-DF2": {"bonded": "C to 1 Si (×2); Si to 1 Ni and 2 Si", "bonds_to_the_slab_Å": {"C1–Si(s)": [1.92], "C4–Si(s)": [1.96], "Si9–Si(s)": [2.39, 2.62], "Si9–Ni(s)": [2.41]}, "own_bonds_Å": {"C1–C4": 1.54, "C4–C6": 1.53, "C6–Si9": 1.92, "Si9–H10": 1.51}, "bader_charge_e": -1.0, "bader_charges_e": {"C1": -0.64, "C4": -0.55, "C6": -0.62, "Si9": 1.37}, "work_function_eV": {"clean": 4.92, "with_it": 4.51}, "d_band_centre_of_the_bonded_atoms_when_clean_eV": -1.9, "largest_move_of_a_slab_atom_Å": 1.12, "poses_and_their_eV_above_it_on_the_structures_mesh": [["C to 1 Si (×2); Si to 1 Ni and 2 Si", 0.0], ["C to 1 Si (×2); Si to 2 Si", 0.21], ["C to 1 Si (×2); Si to 1 Ni and 1 Si", 0.33], ["C to 1 Si (×2); Si to 2 Ni and 2 Si", 0.39], ["C to 1 Si (×2); Si to 2 Si", 0.53]], "structure_Å": "C1 0.00 0.00 1.84; H2 0.27 -0.97 2.29; H3 0.44 0.79 2.47; C4 -1.52 0.17 1.70; H5 -1.80 1.18 2.04; C6 -2.38 -0.89 2.42; H7 -3.33 -0.45 2.77; H8 -1.86 -1.32 3.29; Si9 -2.78 -2.29 1.18; H10 -3.06 -3.55 1.97; Si(s) 0.77 0.07 0.08; Si(s) -2.06 0.23 -0.18; Si(s) -3.86 -3.82 -0.66; Ni(s) -4.48 -1.53 -0.36; Si(s) -0.90 -2.77 -0.21"}, "notes_on_the_results": {"doubts": ["It moves an atom of the slab by 1.12 Å, so it doesn't simply lie on the face as that was cut."]}, "run_times": ["a search for a fragment's poses with the learned potential PET-MAD (100 atoms): 795 s on 16 vCPUs (AMD EPYC).", "relaxations with a learned potential, and not DFT (100 atoms): 27 s on one shared H100.", "rev-vdW-DF2 relaxation of a slab, 6 runs (90 to 100 atoms): 40 to 321 s each on 16 vCPUs (AMD EPYC, Intel Xeon).", "rev-vdW-DF2 single point on a slab, with a search for lower electronic states, 3 runs (90 to 100 atoms): 27 to 387 s each on 16 vCPUs (AMD EPYC).", "r²SCAN+rVV10 single point on a slab, with a search for lower electronic states, 2 runs (90 to 100 atoms): 126 to 239 s each on 16 vCPUs (AMD EPYC).", "optB88-vdW single point on a slab, with a search for lower electronic states, 2 runs (90 to 100 atoms): 44 to 90 s each on 16 vCPUs (AMD EPYC).", "RPBE single point on a slab, with a search for lower electronic states, 2 runs (90 to 100 atoms): 29 to 38 s each on 16 vCPUs (AMD EPYC).", "rev-vdW-DF2 force constants of an adsorbate by finite differences in the DFT code, 2 runs (100 atoms): 566 to 585 s each on 16 vCPUs (AMD EPYC)."]}